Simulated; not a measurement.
{"formula": "Ti3Se4", "space_group": "C2/m", "property": "shifts of the vibrations at Γ with pressure", "method": {"name": "harmonic modes at Γ, from force constants by displacements in r²SCAN, in cells with 2% less and more volume, with the shape and atoms relaxed, in the same magnetic order", "program": "The DFT code, with our own scripts for the modes and their slopes", "known_error": "In our only test on a metal, Sb, the slope was nearly twice the measured one, while in 14 insulators without moments, half of 62 measured slopes, all under 10 cm⁻¹ per GPa, were met within 0.4."}, "notes": ["A Grüneisen parameter is −d ln ν/d ln V, and a slope is that times the frequency over the bulk modulus, both at zero pressure and 0 K.", "In our tests, two codes' Grüneisen parameters differed by up to 0.15 for lines above 170 cm⁻¹, and mostly by up to 0.4 for those from 90 to 150, and none under 90 was compared. For a line near 90 cm⁻¹ that pressure softens fast, they were −5.9 and −4.4.", "In our tests on 20 non-magnetic metals in r²SCAN, 1.5 times the k-points along each axis changed the highest line's Grüneisen parameter by 3% or less in 18, and by 10 and 14% in the other two.", "The cell's angles change too, so the axes' changes needn't add up to the volume's.", "The k-points can move a metal's low modes far: in our tests a denser mesh raised one by half in one metal, and made a large imaginary one real in another.", "Wavevectors q are in the reciprocal axes of the conventional cell.", "The remaining notes are on the crystal's structure and ground state.", "A real form can lie above another if it is made at high pressure or temperature. DFT can also misrank two forms, as r²SCAN puts rutile above anatase, and hcp Co above bcc.", "Without a U, r²SCAN can turn an insulating sulfide or selenide with moments into a metal, as r²SCAN did GaV₄S₈ in our tests, though most such metals had no gap in HSE06 either.", "r²SCAN can give a metal moments that are too large, or that the real one lacks, and can choose the wrong order."], "caution": "Some of these results are doubtful; see the notes after them.", "structure": {"cell": {"a": 13.638, "b": 3.614, "c": 6.459, "beta": 117.57}, "sites": [["Ti", "2a", 0, 0, 0], ["Ti", "4i", 0.2523, 0, 0.2944], ["Se", "4i", 0.1133, 0, 0.4523], ["Se", "4i", 0.3656, 0, 0.0292]], "relaxed_in": "r²SCAN", "starting_structure": "a calculated one from the Materials Project"}, "values": {"highest_mode_slope_cm-1_per_GPa": 3.5, "highest_mode_gruneisen_parameter": 0.79, "least_gruneisen_parameter_of_modes_from_50_cm-1": -0.1, "modes": [{"frequency_cm-1": 98, "symmetry": "Bg", "allowed_in": "Raman", "gruneisen_parameter": -0.1, "slope_cm-1_per_GPa": -0.1, "kinetic_energy_and_motion": "Se 74%, Ti 26%"}, {"frequency_cm-1": 108, "symmetry": "Ag", "allowed_in": "Raman", "gruneisen_parameter": 0.6, "slope_cm-1_per_GPa": 0.9, "kinetic_energy_and_motion": "Se 80%, Ti 20%"}, {"frequency_cm-1": 121, "symmetry": "Au", "allowed_in": "infrared", "gruneisen_parameter": 1.0, "slope_cm-1_per_GPa": 1.7, "kinetic_energy_and_motion": "Se 70%, Ti 30%"}, {"frequency_cm-1": 124, "symmetry": "Bu", "allowed_in": "infrared", "gruneisen_parameter": 1.8, "slope_cm-1_per_GPa": 3.3, "kinetic_energy_and_motion": "Se 79%, Ti 21%"}, {"frequency_cm-1": 143, "symmetry": "Ag", "allowed_in": "Raman", "gruneisen_parameter": 2.0, "slope_cm-1_per_GPa": 4.2, "kinetic_energy_and_motion": "Se 74%, Ti 26%"}, {"frequency_cm-1": 162, "symmetry": "Bg", "allowed_in": "Raman", "gruneisen_parameter": 1.2, "slope_cm-1_per_GPa": 3.0, "kinetic_energy_and_motion": "Se 98%"}, {"frequency_cm-1": 163, "symmetry": "Bu", "allowed_in": "infrared", "gruneisen_parameter": 0.9, "slope_cm-1_per_GPa": 2.1, "kinetic_energy_and_motion": "Se 68%, Ti 32%"}, {"frequency_cm-1": 173, "symmetry": "Ag", "allowed_in": "Raman", "gruneisen_parameter": 1.03, "slope_cm-1_per_GPa": 2.6, "kinetic_energy_and_motion": "Se 93%"}, {"frequency_cm-1": 192, "symmetry": "Ag", "allowed_in": "Raman", "gruneisen_parameter": 1.45, "slope_cm-1_per_GPa": 4.1, "kinetic_energy_and_motion": "Se 95%"}, {"frequency_cm-1": 216, "symmetry": "Bu", "allowed_in": "infrared", "gruneisen_parameter": 1.55, "slope_cm-1_per_GPa": 4.9, "kinetic_energy_and_motion": "Ti 80%, Se 20%; stretches Ti–Se"}, {"frequency_cm-1": 216, "symmetry": "Au", "allowed_in": "infrared", "gruneisen_parameter": 1.57, "slope_cm-1_per_GPa": 5.0, "kinetic_energy_and_motion": "Ti 68%, Se 32%; stretches Ti–Se"}, {"frequency_cm-1": 227, "symmetry": "Bu", "allowed_in": "infrared", "gruneisen_parameter": 1.83, "slope_cm-1_per_GPa": 6.1, "kinetic_energy_and_motion": "Ti 63%, Se 37%; stretches Ti–Se"}, {"frequency_cm-1": 229, "symmetry": "Bg", "allowed_in": "Raman", "gruneisen_parameter": 1.23, "slope_cm-1_per_GPa": 4.1, "kinetic_energy_and_motion": "Ti 72%, Se 28%; stretches Ti–Se"}, {"frequency_cm-1": 241, "symmetry": "Au", "allowed_in": "infrared", "gruneisen_parameter": 1.15, "slope_cm-1_per_GPa": 4.1, "kinetic_energy_and_motion": "Ti 71%, Se 29%; stretches Ti–Se"}, {"frequency_cm-1": 253, "symmetry": "Ag", "allowed_in": "Raman", "gruneisen_parameter": 1.0, "slope_cm-1_per_GPa": 3.7, "kinetic_energy_and_motion": "Ti 70%, Se 30%; stretches Ti–Se"}, {"frequency_cm-1": 260, "symmetry": "Bu", "allowed_in": "infrared", "gruneisen_parameter": 1.59, "slope_cm-1_per_GPa": 6.1, "kinetic_energy_and_motion": "Ti 69%, Se 31%; stretches Ti–Se"}, {"frequency_cm-1": 274, "symmetry": "Ag", "allowed_in": "Raman", "gruneisen_parameter": 1.06, "slope_cm-1_per_GPa": 4.2, "kinetic_energy_and_motion": "Ti 72%, Se 28%; stretches Ti–Se"}, {"frequency_cm-1": 303, "symmetry": "Bu", "allowed_in": "infrared", "gruneisen_parameter": 0.79, "slope_cm-1_per_GPa": 3.5, "kinetic_energy_and_motion": "Ti 74%, Se 26%; stretches Ti–Se"}], "bulk_modulus_GPa": 68, "percent_change_of_axes_for_1_percent_of_volume": {"a": 0.35, "b": 0.3, "c": 0.38}}, "ground_state": {"method": "r²SCAN", "program": "dft", "energy_above_hull_meV_per_atom": 10, "magnetic_order": "antiferromagnetic", "kind_of_order_is_decided_in_this_method": false}, "notes_on_the_results": {"notes": ["If it's really a metal, free electrons largely hide the infrared lines.", "Its harmonic spectrum, by frozen waves, has a mode of 109i cm⁻¹ at q = (0, 1/2, 1/2), so the crystal may distort at 0 K, and all of this is for the undistorted structure. r²SCAN can invent an imaginary mode in a magnetic metal: in our test it gave a stable ferromagnet (hcp Co) a large one, in two programs.", "The remaining notes are on the crystal's structure and ground state.", "The crystal lies 10 meV per atom above another structure of this formula, one from the Materials Project in space group P6_3/m.", "The magnetic order is undecided, since the lowest states are too close to rank with confidence."]}, "run_times": {"this_property": ["r²SCAN relaxation in a fixed cell, 9 runs (14 atoms, 400 k-points, spin-polarised): from 36 s (2 steps) to 3.2 min (3 steps) on 16 vCPUs, summing to 12 min.", "r²SCAN finite-difference Γ-point phonons with their ground state, 3 runs (14 atoms, 400 k-points, spin-polarised): 48 to 72 min each on 16 vCPUs (AMD EPYC), summing to 2.9 h.", "Together these used 49 vCPU-hours."]}}